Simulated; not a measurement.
{"formula": "Sr4Pt3Cu", "space_group": "Pmm2", "property": "plasma frequency and Fermi velocity", "method": {"name": "r²SCAN", "program": "The DFT code and BoltzTraP2 26.3.1", "known_error": "In our tests on 28 metals, its plasma frequencies missed the measured ones by 13% in the median and were mostly too high, most of all in the magnets Fe and FeSn, at 1.7 and 2.6 times the measured."}, "notes": ["BoltzTraP2 interpolated the bands from 180 irreducible k-points. The sums over the Fermi surface are at 300 K, without spin–orbit coupling. The plasma frequency is Drude's, unscreened. All electrons are taken to have one mean free path λ, which isn't calculated. Correlations that make electrons heavier are left out."], "structure": {"cell": {"a": 4.283, "b": 4.439, "c": 11.25}, "sites": [["Sr", "1a", 0, 0, 0], ["Sr", "1b", 0, 0.5, 0.2889], ["Sr", "1c", 0.5, 0, 0.5022], ["Sr", "1d", 0.5, 0.5, 0.7744], ["Pt", "1a", 0, 0, 0.7183], ["Pt", "1b", 0, 0.5, 0.5662], ["Pt", "1c", 0.5, 0, 0.2006], ["Cu", "1d", 0.5, 0.5, 0.0886]], "relaxed_in": "r²SCAN", "starting_structure": "a calculated one from the Alexandria database"}, "values": {"plasma_frequency_eV": 3.26, "rms_fermi_velocity_1e5_m_per_s": 6.28, "resistivity_times_mean_free_path_1e-16_ohm_m2": 30.5, "lowest_plasma_frequency_eV": 2.51, "highest_plasma_frequency_eV": 3.89, "resistivity_times_mean_free_path_along_best_axis_1e-16_ohm_m2": 23.3, "resistivity_times_mean_free_path_along_worst_axis_1e-16_ohm_m2": 44.5}, "ground_state": {"method": "r²SCAN", "program": "dft", "energy_above_hull_meV_per_atom": 16, "magnetic_order": "none"}, "notes_on_the_results": {"notes": ["The plasma frequency is 3.89 eV along b, 3.24 along a and 2.51 along c, with a root mean square of 3.26. On their own k-mesh, these sums have 0.28 states per eV and atom at the Fermi level.", "The resistivity times λ is 23.3 × 10⁻¹⁶ Ω m² along b, 30.4 along a and 44.5 along c, with a harmonic mean of 30.5."]}, "run_times": {"this_property": ["r²SCAN single point with band energies (8 atoms, 200 k-points, bands at 72 k-points): 48 s on 4 vCPUs (AMD EPYC).", "r²SCAN single point with band energies, 2 runs (8 atoms, 200 k-points): 20 s (bands at 180 k-points) and 30 s (bands at 320 k-points) on 16 vCPUs (AMD EPYC).", "BoltzTraP2, band interpolation and Boltzmann transport, 2 runs (8 atoms, 2 bands): 3 s (72 irreducible k-points) and 3 s (180 irreducible k-points) on 4 vCPUs (Intel Xeon).", "Together these used 17 vCPU-minutes."]}}